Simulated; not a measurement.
{"formula": "La10S19", "space_group": "P4_2/n", "property": "electronic permittivity and Born charges", "method": {"name": "HSE06 perturbation theory, with the ions held, on the structure from r²SCAN", "program": "dft", "known_error": "In our tests of HSE06 on 19 crystals without moments, the electronic permittivity was typically 2% from the measured one, and at worst 35% too low."}, "notes": ["The indices and the reflectance, at normal incidence, hold well below the gap and above the vibrations, and the polarisability is by Clausius and Mossotti's relation. A single permittivity is a mean over directions, and the single index and the reflectance follow from the mean electronic permittivity. The principal indices are listed lowest first, and the birefringence is their spread.", "Tensors have x along a and y in the plane of a and b, and a Born tensor is that of the atom at its site's listed position, with a row for each direction of the field. An element's sites are numbered in the structure's order.", "The structure's stability wasn't tested in HSE06."], "caution": "Some of these results are doubtful; see the notes after them.", "structure": {"origin_choice": 2, "cell": {"a": 9.164, "c": 16.39}, "sites": [["La", "4e", 0.75, 0.25, 0.113], ["La", "8g", 0.041, 0.1519, 0.3769], ["La", "8g", 0.0562, 0.1465, 0.8986], ["S", "2a", 0.25, 0.25, 0.25], ["S", "4e", 0.75, 0.25, 0.4329], ["S", "8g", 0.0299, 0.6998, 0.2511], ["S", "8g", 0.0485, 0.1509, 0.0754], ["S", "8g", 0.0537, 0.148, 0.5619], ["S", "8g", 0.0822, 0.6098, 0.75]], "relaxed_in": "r²SCAN", "starting_structure": "a calculated one from the Materials Project"}, "values": {"electronic_permittivity": 6.85, "refractive_index": 2.62, "principal_refractive_indices": [2.555, 2.648, 2.648], "birefringence": 0.093, "reflectance_below_the_gap": 0.2, "electronic_polarisability_Å3_per_formula_unit": 109, "electronic_permittivity_tensor": [[7.01, 0, 0], [0, 7.01, 0], [0, 0, 6.53]], "born_charges_e": [{"site": "La1", "mean": 4.1, "tensor": [[3.56, 0.18, 0], [0.23, 4.29, 0], [0, 0, 4.46]]}, {"site": "La2", "mean": 4.2, "tensor": [[4.26, 0.19, 0.14], [-0.09, 4.28, -0.02], [-0.16, 0.04, 4.05]]}, {"site": "La3", "mean": 4.05, "tensor": [[3.95, -0.34, 0.19], [-0.15, 3.86, 0.13], [0.44, 0.07, 4.34]]}, {"site": "S1", "mean": -3.13, "tensor": [[-3.19, -0.06, 0], [0.06, -3.19, 0], [0, 0, -3.01]]}, {"site": "S2", "mean": -2.66, "tensor": [[-2.84, -0.1, 0], [-0.13, -2.86, 0], [0, 0, -2.28]]}, {"site": "S3", "mean": -1.14, "tensor": [[-1.16, 0.56, -0.2], [0.29, -0.05, 0.22], [-0.18, 0.21, -2.22]]}, {"site": "S4", "mean": -2.73, "tensor": [[-2.92, 0, 0.11], [0.04, -2.98, -0.05], [0.03, -0.04, -2.29]]}, {"site": "S5", "mean": -2.65, "tensor": [[-2.88, 0.08, -0.12], [0.03, -2.89, 0.07], [0.03, 0.02, -2.18]]}, {"site": "S6", "mean": -1.66, "tensor": [[-1.16, -0.49, 0.05], [-0.16, -1.79, -0.37], [0.07, -0.31, -2.04]]}]}, "ground_state": {"method": "r²SCAN", "program": "dft", "energy_above_hull_meV_per_atom": 0, "magnetic_order": "none"}, "notes_on_the_results": {"notes": ["Where the gap without exact exchange is narrow or closed, as it is here, HSE06's electronic permittivity can be far off.", "The remaining notes are on the crystal's structure and ground state.", "At its size, the gap in r²SCAN is typically 20 to 40% too narrow, by our tests, and can be under half the real one."]}, "run_times": {"this_property": ["HSE06 single point (58 atoms, 8 k-points): 2.5 min on 16 vCPUs (Intel Xeon).", "HSE06 DFPT permittivity and Born charges with their ground state (58 atoms, 8 k-points, further k-points of its own for the field's response): 10 min on 32 vCPUs (Intel Xeon).", "Together these used 6.2 vCPU-hours."]}}